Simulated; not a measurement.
{"formula": "BiIn3S4", "space_group": "Cc", "property": "band gap under pressure", "method": {"name": "r²SCAN+rVV10, from cells of slightly less and more volume with the shape and atoms relaxed, at 0 K", "program": "dft", "known_error": "In our tests of r²SCAN on nine mostly stiff crystals without moments, the gap's dE/d ln V was on average 1.0 eV from the measured one and its dE/dP 7 meV per GPa, though a soft crystal's error per GPa can be many times that."}, "notes": ["The slopes leave out spin–orbit coupling, which can change them.", "The remaining notes are on the crystal's structure and ground state.", "With spin–orbit coupling a gap in r²SCAN+rVV10 is usually too narrow, so it needn't be nearer the real one than the gap without."], "caution": "Some of these results are doubtful; see the notes after them.", "values": {"gap_slope_with_pressure_meV_per_GPa": 22.2, "gap_slope_with_log_volume_eV": -0.79, "least_direct_gap_slope_with_log_volume_eV": -0.5, "hydrostatic_bulk_modulus_GPa": 35.7}, "structure": {"cell": {"a": 13.401, "b": 7.148, "c": 8.696, "beta": 102.54}, "sites": [["Bi", "4a", 0, 0.0901, 0], ["In", "4a", 0.0297, 0.3911, 0.7802], ["In", "4a", 0.278, 0.0822, 0.6333], ["In", "4a", 0.3022, 0.3843, 0.287], ["S", "4a", 0.1734, 0.3974, 0.6315], ["S", "4a", 0.1995, 0.0974, 0.3321], ["S", "4a", 0.3701, 0.2204, 0.0705], ["S", "4a", 0.453, 0.2276, 0.7365]], "relaxed_in": "r²SCAN+rVV10", "starting_structure": "a calculated one from the Alexandria database"}, "ground_state": {"method": "r²SCAN+rVV10", "program": "dft", "energy_above_hull_meV_per_atom": 118, "band_gap_eV": 0.89, "band_gap_with_spin_orbit_eV": 0.76, "magnetic_order": "none"}, "notes_on_the_results": {"notes": ["With 2% less and more volume (steps of 0.02 in ln V), and the shape and atoms relaxed, the pressure changes by +0.75 and −0.68 GPa, which is a bulk modulus of 35.7 GPa. Each 1% of volume changes a by 0.15%, b by 0.35% and c by 0.42%, and the angles too.", "The r²SCAN+rVV10 gap changes by +14 meV when squeezed and by −18 meV when stretched, so dE/d ln V is −0.79 eV and dE/dP is 22.2 meV per GPa.", "The least direct gap changes by +8 meV when squeezed and by −12 meV when stretched, so its dE/d ln V is −0.50 eV and its dE/dP is 14.1 meV per GPa.", "A slope of under 1 eV in the volume is within the method's error, so even its sign is unsure.", "The remaining notes are on the crystal's structure and ground state.", "Spin–orbit coupling narrows the gap in r²SCAN+rVV10 little, if at all. In our tests on such compounds of Pb, Bi or Po, that gap was typically 20 to 30% narrower than HSE06's, which may itself be too wide."]}, "run_times": {"this_property": ["r²SCAN+rVV10 relaxation in a fixed cell, 7 runs (16 atoms, 120 k-points): from 30 s (4 steps) to 63 s (6 steps) on 16 vCPUs (AMD EPYC), summing to 5.5 min.", "r²SCAN+rVV10 single point with band energies, 3 runs (16 atoms, 72 k-points, bands at 33 k-points): 14 to 17 s each on 16 vCPUs (AMD EPYC), summing to 47 s.", "Together these used 1.7 vCPU-hours."]}}